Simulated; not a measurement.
{"formula": "Y6N5F", "space_group": "C2/m", "property": "relaxed structure and formation energy", "method": {"name": "r²SCAN", "program": "dft", "known_error": "On compounds other than oxides and halides in our tests, it missed measured formation enthalpies by 0.06 eV per atom and volumes by 1.6% on average. Its competing phases and elements may have used any of our builds. Put on one zero, their energies agreed within 0.13 meV per atom in nine of ten, but about one magnetic run in fifty ended in another state."}, "notes": ["A learned potential took the relaxation's first steps, and DFT finished it. No distortion of lower symmetry was looked for, except any that an order of spins or orbitals brings, so the crystal may be unstable against one.", "The hull is built from a list of measured and predicted phases of these elements, in the same method. Most of those were relaxed by a learned potential and then loosely by DFT, which in a few left the potential's cell as it was.", "In our tests the cohesive energies of 22 transition metals missed by 0.4 eV per atom on average, and a compound carries its elements' errors in proportion.", "The states at the Fermi level are averaged over about 0.1 eV.", "A label such as Y1 counts that element's sites, in the structure's order.", "The formation energy is relative to hcp Y (ferromagnetic in r²SCAN, unlike the real metal; the moments lower that metal by about 40 meV per Y atom), N₂ molecules and F₂ molecules.", "Our list of phases has no other structure of this formula, so none was compared."], "structure": {"cell": {"a": 6.007, "b": 10.395, "c": 5.997, "beta": 109.6}, "sites": [["Y", "4i", 0.2366, 0, 0.7636], ["Y", "8j", 0.2387, 0.1755, 0.2437], ["N", "2a", 0, 0, 0], ["N", "4g", 0, 0.3337, 0], ["N", "4h", 0, 0.1669, 0.5], ["F", "2d", 0, 0.5, 0.5]], "relaxed_in": "r²SCAN", "before_relaxation": {"source": "a calculated one from the Alexandria database", "space_group": "C2/m", "cell": {"a": 6.048, "b": 10.459, "c": 6.032, "beta": 109.66}, "sites": [["Y", "4i", 0.236, 0, 0.7641], ["Y", "8j", 0.2386, 0.1759, 0.2436], ["N", "2a", 0, 0, 0], ["N", "4g", 0, 0.3336, 0], ["N", "4h", 0, 0.1669, 0.5], ["F", "2d", 0, 0.5, 0.5]]}}, "values": {"formation_energy_eV_per_atom": -2.114, "energy_above_hull_meV_per_atom": 17, "cohesive_energy_eV_per_atom": 6.24, "band_gap_eV": 0.0, "states_at_fermi_level_per_eV_per_atom": 0.21, "unenhanced_sommerfeld_coefficient_mJ_per_K2_per_mol_of_atoms": 0.49, "density_g_per_cm3": 5.86, "volume_Å3_per_atom": 14.7, "magnetic_order": "none", "dimensions_of_bonding": 3, "is_polar": false, "nearest_neighbours_Å": {"Y–N": 2.32, "Y–F": 2.56}, "neighbours": {"Y1": "5 N (1 at 2.32 and 4 at 2.45 Å) and 1 F at 2.58 Å [YN₅F octahedron, angles 87 to 93°]", "Y2": "5 N at 2.34 to 2.48 Å and 1 F at 2.56 Å [YN₅F octahedron, angles 87 to 93°]", "N1": "6 Y (2 at 2.32 and 4 at 2.47 Å)", "N2": "6 Y (2 at 2.34, 2 at 2.45 and 2 at 2.48 Å)", "N3": "6 Y (4 at 2.43 and 2 at 2.45 Å)", "F": "6 Y (4 at 2.56 and 2 at 2.58 Å)"}, "shortest_distances_of_other_pairs_Å": {"Y–Y": 3.34}, "lowest_mixture_of_other_formulas": [{"formula": "YN", "space_group": "Fm-3m", "share_of_atoms": 0.833, "formation_energy_eV_per_atom": -1.959, "structure_is_from": "the Materials Project"}, {"formula": "YF3", "space_group": "Pnma", "share_of_atoms": 0.111, "formation_energy_eV_per_atom": -4.486, "structure_is_from": "the Materials Project"}, {"formula": "Y", "share_of_atoms": 0.056}], "energy_above_that_mixture_meV_per_atom": 17}, "notes_on_the_results": {"notes": ["Through its 5 N and 1 F, each Y shares edges with 12 Y, and corners with 6 Y (Y–N/F–Y 175 to 180°).", "The relaxed crystal is itself among the listed phases, one from Alexandria.", "No lower state came from starting with parallel spins."]}, "run_times": {"relaxation_and_ground_state": ["The learned potential PET-MAD, first guess at the structure, which DFT may not use (12 atoms): 14 s on 4 vCPUs (AMD EPYC).", "r²SCAN single point, 2 runs (12 atoms): 11 s (192 k-points, light settings) and 14 s (60 k-points, spin-polarised) on 4 vCPUs (AMD EPYC).", "r²SCAN single point, 3 runs (12 atoms): from 9 s to 11 s (both of those: 192 k-points, spin-polarised, light settings) on 16 vCPUs (AMD EPYC), summing to 31 s.", "r²SCAN relaxation (12 atoms, 6×6×6 k-mesh, 5 steps): 12 s on 16 vCPUs (AMD EPYC).", "r²SCAN single point with band energies (12 atoms, 294 k-points, bands at 402 k-points): 13 s on 16 vCPUs (AMD EPYC).", "Together these used 18 vCPU-minutes."]}}